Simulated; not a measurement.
{"formula": "BaMgBe2Cl8", "space_group": "R-3", "property": "relaxed structure and formation energy", "method": {"name": "r²SCAN", "program": "dft", "known_error": "On oxides and halides in our tests, it missed measured formation enthalpies by 0.07 eV per atom and volumes by 1% on average. Its competing phases and elements may have used any of our builds. Put on one zero, their energies agreed within 0.13 meV per atom in nine of ten, but about one magnetic run in fifty ended in another state."}, "notes": ["A learned potential took the relaxation's first steps, and DFT finished it. No distortion of lower symmetry was looked for, except any that an order of spins or orbitals brings, so the crystal may be unstable against one.", "The hull is built from a list of measured and predicted phases of these elements, in the same method. Most of those were relaxed by a learned potential and then loosely by DFT, which in a few left the potential's cell as it was.", "A label such as Cl1 counts that element's sites, in the structure's order.", "The formation energy is relative to bcc Ba, hcp Mg, hcp Be and Cl₂ molecules.", "Our list of phases has no other structure of this formula, so none was compared.", "The gap of a halide in r²SCAN is typically 25 to 35% too narrow, by our tests."], "values": {"formation_energy_eV_per_atom": -2.084, "energy_above_hull_meV_per_atom": 27, "cohesive_energy_eV_per_atom": 3.89, "band_gap_eV": 5.79, "gap_is_direct": false, "least_direct_gap_eV": 5.83, "density_g_per_cm3": 2.9, "volume_Å3_per_atom": 22.07, "magnetic_order": "none", "dimensions_of_bonding": 3, "is_polar": false, "nearest_neighbours_Å": {"Be–Cl": 2.02, "Mg–Cl": 2.52, "Ba–Cl": 3.44}, "neighbours": {"Ba": "12 Cl (6 at 3.44 and 6 at 3.45 Å) [BaCl₁₂ cuboctahedron]", "Mg": "6 Cl at 2.52 Å [MgCl₆ octahedron]", "Be": "4 Cl at 2.02 Å [BeCl₄ tetrahedron]", "Cl1": "1 Be at 2.02 Å and 3 Ba at 3.45 Å", "Cl2": "1 Be at 2.02 Å, 1 Mg at 2.52 Å and 1 Ba at 3.44 Å"}, "lowest_mixture_of_other_formulas": [{"formula": "BaBeCl4", "space_group": "P2_1/c", "share_of_atoms": 0.5, "formation_energy_eV_per_atom": -2.314, "structure_is_by_analogy": true}, {"formula": "BeCl2", "space_group": "I4_1/acd", "share_of_atoms": 0.25, "formation_energy_eV_per_atom": -1.651, "structure_is_from": "the Materials Project"}, {"formula": "MgCl2", "space_group": "R-3m", "share_of_atoms": 0.25, "formation_energy_eV_per_atom": -2.164, "structure_is_from": "the Materials Project"}], "energy_above_that_mixture_meV_per_atom": 27}, "structure": {"cell": {"a": 5.972, "c": 25.728}, "sites": [["Ba", "3a", 0, 0, 0], ["Mg", "3b", 0, 0, 0.5], ["Be", "6c", 0, 0, 0.2472], ["Cl", "6c", 0, 0, 0.3257], ["Cl", "18f", 0.003, 0.3264, 0.7753]], "relaxed_in": "r²SCAN", "before_relaxation": {"source": "a calculated one from the Alexandria database", "space_group": "R-3", "cell": {"a": 6.025, "c": 26.144}, "sites": [["Ba", "3a", 0, 0, 0], ["Mg", "3b", 0, 0, 0.5], ["Be", "6c", 0, 0, 0.247], ["Cl", "6c", 0, 0, 0.3244], ["Cl", "18f", 0.0008, 0.3234, 0.7754]]}}, "notes_on_the_results": {"notes": ["Through its 12 Cl, Ba shares edges with 6 Ba and 6 Be, and corners with 6 Mg. Through its 6 Cl, Mg shares corners with 6 Ba and 6 Be. Through its 4 Cl, Be shares edges with 3 Ba, and corners with 3 Mg.", "No moments survive from a start with parallel spins.", "The band gap is indirect, from Γ to the zone-boundary point k = (0, 0.5, 1). The least direct gap lies at the zone-boundary point k = (0, 0.5, 1). Here k is in the reciprocal axes of the conventional cell."]}, "run_times": {"relaxation_and_ground_state": ["The learned potential PET-MAD, first guess at the structure, which DFT may not use (12 atoms): 10 s on 4 vCPUs (AMD EPYC).", "r²SCAN single point, 2 runs (12 atoms): 14 s (32 k-points, spin-polarised) and 21 s (196 k-points) on 4 vCPUs (Intel Xeon).", "r²SCAN relaxation (12 atoms, 32 k-points, 3 steps): 10 s on 4 vCPUs (Intel Xeon).", "r²SCAN single point with band energies, 2 runs (12 atoms, 32 k-points): 20 s (bands at 41 k-points) and 24 s (bands at 51 k-points) on 4 vCPUs (Intel Xeon).", "Together these used 6.6 vCPU-minutes."]}}